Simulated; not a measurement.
{"formula": "BaIrO3", "space_group": "Pm-3m", "property": "sound speeds, the Debye temperature, and rough estimates of the thermal conductivity", "method": {"name": "Christoffel's equation for sound, starting from the crystal as relaxed in PBE+D3", "program": "dft", "run_in": "PBE+D3", "by_quantity": ["Debye temperature, longitudinal speed of sound, transverse speed of sound: PBE+D3, from the elastic constants"], "in_general": "The elastic constants, from strained cells in the ground state's own method, give the speeds and the Debye temperature. Cahill's model gives the conductivity of a glass, and Slack's formula a rough one for the crystal, with no scattering calculated and the anharmonicity guessed from Poisson's ratio. In our test on 51 measured crystals, with r²SCAN's elastic constants, Slack's was typically off by a factor of 2.6, either way. The ground state's own program gives the stresses. Our own scripts fit the elastic constants to them, and apply the published formulas."}, "values": {"longitudinal_sound_speed_of_a_polycrystal_in_km/s": 5.23, "shear_sound_speed_of_a_polycrystal_in_km/s": 2.66, "Debye_mean_of_the_sound_speeds_in_km/s": 2.98, "highest_sound_speed_in_any_direction_in_km/s": 5.3, "lowest_sound_speed_in_any_direction_in_km/s": 2.5, "acoustic_impedance_of_a_polycrystal_in_MRayl": 49.9, "Debye_temperature_from_the_elastic_constants_in_K": 376, "least_lattice_thermal_conductivity_at_300_K_by_Cahill's_model_in_W/(m_K)": 0.94, "lattice_thermal_conductivity_at_300_K_by_Slack's_formula_in_W/(m_K)": null}, "structure": {"cell": {"a": 4.033}, "sites": [["Ba", "1a", 0, 0, 0], ["Ir", "1b", 0.5, 0.5, 0.5], ["O", "3c", 0, 0.5, 0.5]], "relaxed_in": "PBE+D3", "starting_structure": "a calculated one from the Materials Project"}, "notes_on_the_results": {"notes": ["Sound, from the elastic constants by the DFT code's PBE+D3: in a polycrystal 5.23 km/s lengthwise and 2.66 in shear, from a bulk modulus of 171 GPa, a shear modulus of 67.6 GPa and a density of 9.56 g/cm³. Its acoustic impedance is 49.9 MRayl.", "The three waves' speeds in km/s are 5.12, 2.77 and 2.77 along a. Over all directions they range from 2.50 to 5.30.", "Debye temperature: 376 K, from a mean speed of 2.98 km/s, which is over the single crystal's directions and weights the slowest waves most.", "Cahill's model gives 0.94 W/(m K) at 300 K for the conductivity that its lattice would have as a glass, which is roughly the least that it could have.", "In PBE+D3 it is a metal, whose electrons carry and scatter heat, so Slack's estimate is left out."]}, "run_times": {"this_calculation": ["PBE+D3 relaxation in a fixed cell for the elastic constants, 2 runs (5 atoms, 17×17×17 k-mesh, 1 step): 5 s each on 16 vCPUs (AMD EPYC)."]}}